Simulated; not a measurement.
{"formula": "Sc2Ir2O7", "space_group": "Fd-3m", "property": "orbital make-up of the electronic states", "method": {"name": "r²SCAN, with Löwdin's projections of the states", "program": "our DFT code", "known_error": "In our tests on 61 crystals, our DFT code and VASP agreed within 0.05 eV on a centre and 1 point on a share nine times in ten, but another choice of orbitals often changes a share by 10 to 60% of itself, and typically moves a centre by 0.1 eV, or by 0.3 for an early metal's d and 0.7 for a metal's p."}, "notes": ["Our DFT code projects the states on free atoms' orbitals, made orthogonal by Löwdin's method, and our own script averages over energy, so counts and shares are approximate.", "A shell's centre is the mean energy of the middle 80% of its filled states, over all its element's atoms, and its marks are the means around their 10% and 90% points. Its count includes its share of the bonds, so a formally empty shell has one too.", "What a shell has below the lowest energy that is counted, as in the 2s bands of N, O and F, is left out, so its count can be short.", "Energies are from the Fermi level, and states are counted down to −12 eV. A shell may have gaps between its marks, so its centre is a mean and needn't be a level. Weight in a distant band can pull a mark far out, and the centre too.", "Densities of states are of both spins, and are converged to about 5%, except beside narrow peaks and in dips. Those at the Fermi level are averaged over about 0.1 eV, so beside a steep edge they take in its tail.", "The rest of the states lies in shells that aren't named, such as most elements' outer s, or in no orbital, as between the atoms. Most metals' empty p shells aren't projected on, so their neighbours' counts and shares take in part of that weight.", "The d shell of Sc is wide enough to take in part of the neighbours' states, so its weight in the filled states and at the Fermi level can be too high.", "These states are calculated without spin–orbit coupling, which would split Ir 5d.", "The remaining notes are on the crystal's structure and ground state.", "Without a U, r²SCAN can turn an insulating oxide or halide with moments into a metal.", "The magnetic orders were compared without spin–orbit coupling, which is strong on Ir, and can change which is lowest.", "r²SCAN can give a metal moments that are too large, or that the real one lacks, and can choose the wrong order."], "caution": "The crystal's structure or ground state is in some doubt; see the notes after the results.", "values": {"filled_shells": {"Sc 3d": {"electrons_per_atom": 1.1, "centre_eV": -4.38, "lower_mark_eV": -6.9, "upper_mark_eV": -1.5}, "Ir 5d": {"electrons_per_atom": 6.7, "centre_eV": -3.29, "lower_mark_eV": -7.6, "upper_mark_eV": -0.4}, "O 2p": {"electrons_per_atom": 4.9, "centre_eV": -4.57, "lower_mark_eV": -7.4, "upper_mark_eV": -2.0}}, "states_at_the_fermi_level_per_eV_per_atom": 0.23, "mean_states_per_eV_per_atom_in_ranges_from_the_fermi_level": {"−1.5 to 0 eV": 0.57, "−0.3 to 0 eV": 0.34, "0 to 0.3 eV": 0.17, "0 to 1.5 eV": 0.12}, "shares_at_the_fermi_level_percent": {"Ir 5d": 67, "O 2p": 27, "Sc 3d": 4, "the rest": 2}, "states_at_the_fermi_level_per_eV_per_atom_of_its_element": {"Sc 3d": 0.057, "Ir 5d": 0.86, "O 2p": 0.098}}, "structure": {"origin_choice": 2, "cell": {"a": 9.855}, "sites": [["Sc", "16c", 0, 0, 0], ["Ir", "16d", 0.5, 0.5, 0.5], ["O", "8a", 0.125, 0.125, 0.125], ["O", "48f", 0.4046, 0.125, 0.125]], "relaxed_in": "r²SCAN", "starting_structure": "a calculated one from the Alexandria database"}, "ground_state": {"method": "r²SCAN", "program": "our DFT code", "energy_above_hull_meV_per_atom": 87, "magnetic_order": "ferromagnetic"}, "notes_on_the_results": {"notes": ["Within 1.5 eV of the Fermi level the density of states, per eV and atom and averaged over about 0.1 eV, is highest (0.80) at −0.80 eV. It stays above half of that from −1.23 to −0.18 eV. Within 1.5 eV of the Fermi level it is lowest (0.000) at the upper end of that range.", "The remaining notes are on the crystal's structure and ground state.", "The Ir ions lie on a symmetry axis and, by a rough count from the net moment, may have their d level partly filled, and no run started from a Jahn–Teller distortion that alternates from ion to ion. So r²SCAN could have missed a gap that needs such a distortion, or an order of the orbitals or charges.", "Spin–orbit coupling takes the ground state's density of states at the Fermi level from 0.23 to 0.36 per eV per atom."]}, "run_times": {"this_property": ["Our DFT code, r²SCAN single point with density of states (22 atoms, 6×6×6 k-mesh, 12×12×12 k-mesh for the density of states, spin-polarised): 26 s on 16 vCPUs (AMD EPYC)."]}}